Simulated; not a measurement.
{"formula": "YGa3(BO3)4", "space_group": "R32", "property": "effective masses", "method": {"name": "r²SCAN without spin–orbit coupling or phonons, as the bare bands' conductivity masses, averaged over each edge's carriers at 300 K", "program": "The DFT code and BoltzTraP2 26.3.1", "known_error": "We have no test on bands as narrow as its holes', whose masses depend strongly on the functional, and whose real carriers often hop as small polarons, while in our tests the electrons' masses of 12 semiconductors were 8% off HSE06's."}, "notes": ["A carrier's mass is the harmonic mean over directions.", "The distance to the next band is the least at one k-point, among the states within 0.1 eV of the edge.", "Coordinates of k are in the reciprocal axes of the conventional cell.", "The remaining notes are on the crystal's structure and ground state.", "The gap in r²SCAN is typically 20 to 30% too narrow, by our tests."], "values": {"electron_mass_mₑ": 0.61, "electron_masses_by_direction_mₑ": {"in the ab plane": 0.59, "along c": 0.66}, "electron_density_of_states_mass_mₑ": 0.6, "effective_density_of_conduction_states_at_300_K_per_cm3": 1.2e+19, "conduction_bottom_at": "Γ", "distance_to_the_next_conduction_band_eV": 0.54, "hole_mass_mₑ": 5.2, "hole_masses_by_direction_mₑ": {"in the ab plane": 4.0, "along c": 13}, "hole_density_of_states_mass_mₑ": 7.9, "effective_density_of_valence_states_at_300_K_per_cm3": 5.6e+20, "valence_top_at": "zone-boundary point k = (0, 1, 0.5)", "distance_to_the_next_valence_band_eV": 0.26}, "structure": {"cell": {"a": 9.45, "c": 7.433}, "sites": [["Y", "3a", 0, 0, 0], ["Ga", "9d", 0.5511, 0, 0], ["B", "3b", 0, 0, 0.5], ["B", "9e", 0.4465, 0, 0.5], ["O", "9e", 0.5919, 0, 0.5], ["O", "9e", 0.8543, 0, 0.5], ["O", "18f", 0.0272, 0.2123, 0.1832]], "relaxed_in": "r²SCAN", "starting_structure": "a calculated one from the Materials Project"}, "ground_state": {"method": "r²SCAN", "program": "dft", "energy_above_hull_meV_per_atom": 5, "magnetic_order": "none"}, "run_times": {"this_property": ["r²SCAN single point with band energies (20 atoms, 54 k-points, bands at 44 k-points): 21 s on 4 vCPUs (AMD EPYC).", "r²SCAN single point with band energies, 4 runs (20 atoms, 54 k-points): from 10 s (bands at 56 k-points) to 23 s (bands at 320 k-points) on 16 vCPUs (AMD EPYC), summing to 70 s.", "BoltzTraP2, band interpolation and Boltzmann transport (20 atoms, 5 bands, 315 irreducible k-points): 6 s on 4 vCPUs (AMD EPYC).", "Together these used 20 vCPU-minutes."]}}